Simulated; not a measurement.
{"formula": "Tl8TeI3Cl3", "space_group": "R-3m", "property": "orbital make-up of the electronic states", "method": {"name": "r²SCAN+rVV10, with Löwdin's projections of the states", "program": "our DFT code", "known_error": "In our tests on 61 crystals, our DFT code and VASP agreed within 0.05 eV on a centre and 1 point on a share nine times in ten, but another choice of orbitals often changes a share by 10 to 60% of itself, and typically moves a centre by 0.1 eV, or by 0.3 for an early metal's d and 0.7 for a metal's p."}, "notes": ["Our DFT code projects the states on free atoms' orbitals, made orthogonal by Löwdin's method, and our own script averages over energy, so counts and shares are approximate.", "A shell's centre is the mean energy of the middle 80% of its filled states, over all its element's atoms, and its marks are the means around their 10% and 90% points. Its count includes its share of the bonds, so a formally empty shell has one too.", "Energies are from the valence-band top, and states are counted down to −17 eV. A shell may have gaps between its marks, so its centre is a mean and needn't be a level. Weight in a distant band can pull a mark far out, and the centre too.", "The shares of the highest filled and the lowest empty state are means over any states that are degenerate with them. Those within 0.3 eV can differ, since a flatter band nearby can outweigh that state.", "The rest of the states lies in shells that aren't named, such as most elements' outer s, or in no orbital, as between the atoms.", "These states are calculated without spin–orbit coupling, which would split I 5p, Te 5p and Tl 6p.", "The remaining notes are on the crystal's structure and ground state.", "Without spin–orbit coupling, the gap in r²SCAN+rVV10 of a halide of Tl or Pb is typically about 10% too narrow.", "With spin–orbit coupling a gap in r²SCAN+rVV10 is usually too narrow, so it needn't be nearer the real one than the gap without."], "structure": {"cell": {"a": 9.093, "c": 23.95}, "sites": [["Tl", "6c", 0, 0, 0.2596], ["Tl", "18h", 0.1603, 0.8397, 0.5909], ["Te", "3a", 0, 0, 0], ["I", "9d", 0.5, 0, 0.5], ["Cl", "9e", 0.5, 0, 0]], "relaxed_in": "r²SCAN+rVV10", "starting_structure": "a calculated one from the Alexandria database"}, "values": {"filled_shells": {"Tl 6s": {"electrons_per_atom": 1.9, "centre_eV": -4.4, "lower_mark_eV": -5.6, "upper_mark_eV": -1.0}, "Tl 6p": {"electrons_per_atom": 0.9, "centre_eV": null, "lower_mark_eV": null, "upper_mark_eV": -0.6}, "Te 5s": {"electrons_per_atom": 1.7, "centre_eV": -9.9, "lower_mark_eV": -11.1, "upper_mark_eV": -7.9}, "Te 5p": {"electrons_per_atom": 4.4, "centre_eV": -1.14, "lower_mark_eV": -4.5, "upper_mark_eV": -0.4}, "I 5p": {"electrons_per_atom": 5.2, "centre_eV": -1.92, "lower_mark_eV": -4.1, "upper_mark_eV": -1.0}, "Cl 3p": {"electrons_per_atom": 5.4, "centre_eV": -2.97, "lower_mark_eV": -4.9, "upper_mark_eV": -1.5}}, "shares_within_0.3_eV_of_the_valence_band_top_percent": {"Te 5p": 35, "Tl 6s": 24, "I 5p": 21, "Tl 6p": 15, "Cl 3p": 5, "the rest": 1}, "shares_within_0.3_eV_of_the_conduction_band_bottom_percent": {"Tl 6p": 79, "Te 5s": 12, "Te 5p": 3, "Tl 6s": 2, "the rest": 3}, "shares_of_the_highest_filled_state_percent": {"Te 5p": 31, "Tl 6s": 28, "I 5p": 24, "Tl 6p": 11, "Cl 3p": 6}, "shares_of_the_lowest_empty_state_percent": {"Tl 6p": 83, "Te 5s": 13, "Tl 6s": 1, "the rest": 3}}, "ground_state": {"method": "r²SCAN+rVV10", "program": "our DFT code", "energy_above_hull_meV_per_atom": 60, "magnetic_order": "none"}, "notes_on_the_results": {"notes": ["Part of Tl 6p lies far down, among the s bands, which pull its lower mark down to −12.8 eV, and can pull its centre too, which comes out at −3.66 eV, so neither is given as a value."]}, "run_times": {"this_property": ["Our DFT code, r²SCAN+rVV10 single point with density of states (15 atoms, 4×4×4 k-mesh, 8×8×8 k-mesh for the density of states): 78 s on 16 vCPUs (Intel Xeon)."]}}